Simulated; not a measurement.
{"formula": "Sr2MgBiSb", "space_group": "Cmc2_1", "property": "spin–orbit splittings at the band edges", "method": {"name": "r²SCAN with spin–orbit coupling", "program": "dft", "known_error": "In our tests on 11 semiconductors with no atom heavier than tellurium, r²SCAN's split-off energies were typically 5% under the measured ones (in Carrier and Wei, arXiv:cond-mat/0403409), while its gaps are usually too narrow, and its spin splittings have had only one test against measurement (Sakano et al., arXiv:1205.3005)."}, "notes": ["The bands, and so the gap, were made self-consistent with spin–orbit coupling, with no atom moved.", "Coordinates of k are in the reciprocal axes of the conventional cell.", "The remaining notes are on the crystal's structure and ground state.", "Without spin–orbit coupling, the gap in r²SCAN+rVV10 of a compound of Pb, Bi or Po can be far wider than the real one, as it is in PbTe and Bi₂Te₃.", "With spin–orbit coupling a gap in r²SCAN+rVV10 is usually too narrow, so it needn't be nearer the real one than the gap without."], "values": {"r²SCAN_gap_without_the_coupling_eV": 1.04, "r²SCAN_gap_with_the_coupling_eV": 0.7, "valence_top_at": "near k = (0, 0.04, 0)", "conduction_bottom_at": "zone-boundary point k = (0, 1, 0)", "valence_spin_splitting_meV": 20, "valence_spin_splitting_coefficient_α_eV_Å": 0.69, "conduction_spin_splitting_meV": 0, "conduction_spin_splitting_coefficient_α_eV_Å": 0.18}, "structure": {"cell": {"a": 4.822, "b": 18.128, "c": 7.845}, "sites": [["Sr", "4a", 0, 0.0262, 0], ["Sr", "4a", 0, 0.1993, 0.3149], ["Mg", "4a", 0, 0.4051, 0.1557], ["Bi", "4a", 0, 0.173, 0.7501], ["Sb", "4a", 0, 0.4371, 0.7875]], "relaxed_in": "r²SCAN+rVV10", "starting_structure": "a calculated one from the Open Quantum Materials Database"}, "ground_state": {"method": "r²SCAN+rVV10", "program": "dft", "energy_above_hull_meV_per_atom": 0, "magnetic_order": "none"}, "notes_on_the_results": {"notes": ["Without the coupling, the valence edge at Γ has three levels within 147 meV. With it, the second pair of levels there lies 56 meV lower than the first, and the third 789 meV lower. The closest fit to one threefold level has a split-off energy of 754 meV. That doesn't count as a value, since without the coupling another level lies 682 meV lower, and the coupling here may be strong enough to mingle the two.", "Without the coupling, the conduction edge isn't a threefold level that lies clear of the other bands, so it gets no split-off energy.", "Spins at the valence edge: the band's two branches lie 20 meV apart. The edge lies 0.014 Å⁻¹ from Γ, where time reversal makes them meet, and 4.4 meV higher than the band there. Near Γ they part by 2αk, with a linear coefficient α of 0.69 eV Å along [0 1 0], 0.14 along [1 0 0], and next to nothing at right angles to both. The spins keep mostly to one axis, along [1 0 0]. Their component along it makes up 100% of their squared length, with each direction of k weighted by its splitting squared. But the spin–orbit field that splits the branches keeps less to one axis than the spins do, since they follow it more fully along some axes than along others. The field's share, which is the largest α² over the sum of α² along α's three principal axes, is 96%, and counts as the overall share. Rashba's pattern makes up 47% of the spins' squared length, with the same weights.", "Spins at the conduction edge: the band's two branches lie within 1 meV of each other. Near the zone-boundary point k = (0, 1, 0) they part by 2αk, with a linear coefficient α of 0.18 eV Å along [1 0 0] and next to nothing across it. The spins keep mostly to one axis, along [0 1 0]. Their component along it makes up 99% of their squared length, with each direction of k weighted by its splitting squared. Rashba's pattern makes up 59% of the spins' squared length, with the same weights."]}, "run_times": {"this_property": ["r²SCAN single point, 2 runs (10 atoms): 14 s (36 k-points) and 28 s (144 k-points) on 4 vCPUs (AMD EPYC).", "r²SCAN single point with band energies, 2 runs (10 atoms, 36 k-points): 17 s (bands at 17 k-points) and 34 s (bands at 62 k-points) on 4 vCPUs (AMD EPYC).", "r²SCAN+SOC single point with band energies (10 atoms, 36 k-points, with a search for the band edges over many further k-points): 56 s on 16 vCPUs (AMD EPYC).", "Together these used 21 vCPU-minutes."]}}